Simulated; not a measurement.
{"what": "One Xe atom of 6.8 eV hits bare Pt(111), at 30° from the normal, as an ion from a plasma would", "aimed_at": "point 21 of an evenly scattered sequence, travelling at 196° from the x axis", "series": "Other records change one of the energy, the projectile, the angle, the aim and the surface.", "method": "Born–Oppenheimer dynamics on r²SCAN forces from plane-wave PAW DFT in VASP, at a cutoff of 400 eV, with the PAW files Pt and Xe_GW, the Γ point, Gaussian smearing of 0.2 eV and no dipole correction. Our script moved the atoms by velocity Verlet, with a varying time step. The slab was relaxed in r²SCAN, to forces of 0.02 eV/Å, and starts at rest, with no thermal or zero-point motion. The Xe arrives as a neutral atom with 6.8 eV far from the surface, and stands for an ion that has been neutralised on its way in. The atoms at the slab's back are on weak springs, with friction and a mass of at least 16 daltons, so that they take up the shock as a deep solid would. Atoms over 5.5 Å to the side of the first contact have a weaker friction, which takes up what would have spread sideways, unless the projectile has touched them or they're off their sites. Spin-polarised states are tried as atoms come loose, but only for H and for those with two or more unpaired electrons when free, and not always for fast ones, which can be taken out from 1 Å beyond a bond's length. If a trial's state is lower, and the atom or group that gains the moment is loose, that gets the difference back as motion, having been pulled back by too high a state. Otherwise the difference is lost. Whatever comes clear of the slab is taken out of the cell, and its energy is corrected for the rest of its way by calculating it and the slab apart. The run ends 60 fs after the last atom had 1 eV or was on its way out, or at a limit of time or steps. It goes on for up to 510 fs after the hardest collision while a halogen, or a projectile heavier than He, is driven in and most of the energy is potential, since it may then rebound. If a bond has changed, an atom other than H is over 2 Å from its place, or the slab has gained or lost an atom, it's then relaxed with its back held, which is a sudden quench.", "surface": "The slab was cut from the bulk crystal, with 5 atomic layers. The lowest 2 are held at the bulk's places. For this impact it was repeated sideways, to 2.33 times the area. The cell is Pt₁₄₀, over 187 Å², and 9.0 Å thick. Here only 28 atoms count as its back, and the rest are free.", "known_errors": "This is one trajectory, and no yield or mean. The first collision changes smoothly with the aim and the energy, but what leaves and what damage stays can change wholly with a shift of a few tenths of an Å, as a real surface's vibrations would bring. The surface is undamaged, where one under a plasma is soon disordered. The electrons stay in their ground state, so an ion's neutralisation energy and any heating of the electrons are left out. The usual cells' sizes and frictions were tested with the learned potential NEP89 and a ZBL repulsion, on 780 impacts of Ar at 25 to 75 eV on 13 surfaces, against cells of about 800 to 1,500 atoms, which for the amorphous ones were wider but no deeper. The projectile's fate was the same in 97%, and the energy that it kept differed by a mean 0.4% of the impact's. Where either cell lost an atom off its top, both lost as many in about 70%. The counts of broken bonds differed by 28% of their mean. In r²SCAN this method passed our check against measured scattering and trapping of noble gases on Pt and W, which doesn't test damage or sputtering. For Xe of 4 to 14 eV on Pt(111), the 89 of 96 trajectories that left at the measured angles lost a mean 47% of their energy, against 53% measured at 800 K (Rettner, Barker and Bethune, Phys. Rev. Lett. 67, 2183 (1991), read off a later replot). Their mean error was 11% of the loss, and 34% of its larger changes, of which 94% had the right sign. That met the mark that we had set beforehand. Of He atoms of 8, 15 and 25 eV on W(100), in a narrower cell of 64 atoms with the c(2×2) reconstruction, 0 of 32, 4 of 32, 9 of 32 weren't reflected, which a thin slab and a short run overstate, against 1%, 6%, 20% measured (van Gorkum and Kornelsen, Radiat. Eff. 52, 25 (1980)). That met the mark that we had set beforehand.", "depths": "Depths count down from the host's top, which is the highest atom of its own elements in the slab at rest, outside any loose molecule, and are negative above that. Bonds are judged by distance.", "first_atoms_near_the_line_of_flight_in_r²SCAN": [{"atom": "Pt", "depth_Å": 0.0, "off_the_line_by_Å": 1.34, "bonded_to": "9 Pt", "its_shortest_bond_Å": 2.77, "Bader_charge_e": -0.05}, {"atom": "Pt", "depth_Å": 0.0, "off_the_line_by_Å": 1.09, "bonded_to": "9 Pt", "its_shortest_bond_Å": 2.77, "Bader_charge_e": -0.05}, {"atom": "Pt", "depth_Å": 2.33, "off_the_line_by_Å": 1.64, "bonded_to": "12 Pt", "its_shortest_bond_Å": 2.77, "Bader_charge_e": 0.04}, {"atom": "Pt", "depth_Å": 2.33, "off_the_line_by_Å": 1.26, "bonded_to": "12 Pt", "its_shortest_bond_Å": 2.78, "Bader_charge_e": 0.04}], "outcome_in_r²SCAN": "The Xe is reflected, and keeps 3.42 eV (50.3% of its energy). Nothing else leaves within 414 fs. No bond is left broken or new.", "the_trajectory_in_r²SCAN": {"fs": 414, "steps": 79, "the_projectile's_greatest_depth_Å": -1.9, "its_closest_approaches_Å": {"Pt": 2.13}, "what_came_clear": [{"what": "Xe", "through": "the top", "clear_after_fs": 354, "kinetic_energy_far_away_eV": 3.42, "degrees_from_the_normal": 56, "turned_by_degrees": 95, "cost_of_the_rest_of_its_way_when_taken_out_eV": 0.03}], "greatest_kinetic_energy_of_one_of_the_slab's_atoms_eV": {"Pt": {"in_the_trajectory": 1.94, "from_a_head-on_collision_of_two_free_atoms": 6.54}}, "where_the_energy_is_at_the_end_eV": {"the_motion_of_all_that_left": 3.42, "the_motion_of_all_that_stayed": 1.26, "potential_energy": 1.47, "taken_up_by_friction": 0.66, "lost_by_the_total's_error": 0.0}, "some_steps": {"columns": ["fs", "the projectile's depth, Å", "its kinetic energy, eV", "its nearest atom, Å", "the slab's kinetic energy, eV", "the potential energy, eV"], "rows": [[1.3, -4.32, 6.86, "Pt 4.45", 0.0, -0.06], [24.0, -3.69, 6.91, "Pt 3.77", 0.0, -0.11], [44.4, -3.13, 6.91, "Pt 3.16", 0.0, -0.11], [64.9, -2.57, 6.56, "Pt 2.59", 0.0, 0.23], [87.4, -2.05, 3.67, "Pt 2.15", 0.34, 2.8], [93.0, -1.97, 2.89, "Pt 2.13", 0.77, 3.15], [122.4, -1.94, 2.87, "Pt 2.64", 1.94, 1.97], [152.4, -2.17, 3.19, "Pt 2.58", 1.34, 2.26], [210.3, -2.89, 3.56, "Pt 3.11", 1.15, 2.04], [267.3, -3.65, 3.51, "Pt 3.99", 1.33, 1.84], [296.0, -4.03, 3.49, "Pt 4.23", 1.59, 1.53], [353.5, -4.77, 3.45, "Pt 4.80", 1.63, 1.32], [395.5, null, null, null, 1.43, 1.36]]}}, "the_hardest_collision": {"about": "The step with the greatest force on the projectile, before anything had left. Its potential energy counts from the slab at rest and the projectile far away, and is a single point in each method on r²SCAN's structures. ", "fs": 93.0, "depth_Å": -1.97, "nearest_atom": "Pt", "distance_Å": 2.13, "r²SCAN_force_eV_per_Å": 13.4, "the_projectile's_kinetic_energy_eV": 2.89, "potential_energy_eV": {"r²SCAN": 3.15, "r²SCAN+rVV10": 2.83, "PBEsol": 2.65, "RPBE": 3.94}, "the_methods'_spread": "1.29 eV, which is 19% of the impact's energy"}, "starting_structure": {"about": "36 atoms at and beneath the first contact, relaxed in r²SCAN. All places are in Cartesian Å, with x and y from the aim, and z from the host's top. The line of flight crosses x = y = 0 at z = 2.00.", "cell": [[14.422, 2.776, 0.0], [-9.615, 11.102, 0.0], [0.0, 0.0, 23.0]], "atoms": ["Pt 0.22 -2.34 0.00", "Pt 2.62 1.82 0.00", "Pt -2.18 -0.95 0.00", "Pt -2.18 1.82 0.00", "Pt 2.63 -3.73 0.00", "Pt 5.03 0.43 0.00", "Pt 2.62 4.60 0.00", "Pt -4.59 0.43 0.00", "Pt 0.22 -5.12 0.00", "Pt 5.03 3.21 0.00", "Pt 0.22 5.98 0.00", "Pt 0.22 0.44 0.00", "Pt 2.62 -0.96 0.00", "Pt 0.22 3.21 0.00", "Pt -2.18 -3.73 0.00", "Pt 5.03 -2.34 0.00", "Pt -2.18 4.60 0.00", "Pt -4.59 -2.34 0.00", "Pt 1.83 0.43 -2.33", "Pt -0.58 -0.95 -2.33", "Pt -0.58 1.82 -2.33", "Pt 1.82 -2.34 -2.33", "Pt 1.82 3.21 -2.33", "Pt -2.98 0.44 -2.33", "Pt 4.23 -0.95 -2.33", "Pt 4.23 1.82 -2.33", "Pt -0.58 -3.73 -2.33", "Pt -2.98 -2.34 -2.33", "Pt -0.58 4.60 -2.33", "Pt -2.98 3.21 -2.33", "Pt 4.23 -3.73 -2.33", "Pt 1.02 -0.95 -4.62", "Pt 1.02 1.83 -4.62", "Pt -1.38 0.44 -4.62", "Pt 3.43 0.44 -4.62", "Pt -1.38 -2.34 -4.62"]}, "run_times": ["r²SCAN relaxation in VASP (140 atoms): 4,048 s on 32 vCPUs (AMD EPYC).", "single points of a free atom or molecule in VASP, in several spin states (r²SCAN) (1 atoms): 139 s on 16 vCPUs (AMD EPYC).", "a leg of a r²SCAN trajectory in VASP, 2 runs (141 atoms): 1,709 to 13,198 s each on 32 vCPUs (AMD EPYC, Intel Xeon).", "single points in VASP (r²SCAN, r²SCAN+rVV10, PBEsol, RPBE), 2 runs (140 to 141 atoms): 1,139 to 1,436 s each on 32 vCPUs (AMD EPYC, Intel Xeon).", "single points of a free atom or molecule in VASP, in several spin states (r²SCAN, r²SCAN+rVV10, PBEsol, RPBE) (1 atoms): 111 s on 16 vCPUs (AMD EPYC).", "r²SCAN single point in VASP, with Bader's charges by critic2 (140 atoms): 1,088 s on 32 vCPUs (Intel Xeon)."]}